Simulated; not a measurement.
{"property": "formation energy and charge levels of a defect in a 2D semiconductor or insulator", "host": "monolayer WSSe (Janus 2H)", "formula": "WSSe", "defect": "Sb on a site of Se", "symbol": "Sb_Se", "series": ["Atoms on a site of Se, in monolayer WSSe, with what is put in changing", "Monolayers with Sb on the site of an anion, with the host changing"], "method": "Plane-wave PAW DFT in our DFT code, on a free-standing monolayer that repeats only in its plane, with no symmetry and no vibrations. r²SCAN+rVV10 made 60 rough relaxations in a cell of 48 sites at one k-point, from different sites, remade bonds, random moves and net spins, and from the lowest neutral shapes among 120 relaxations in a learned potential. The search had no starts from the learned potential PET-MAD. In 3,051 other cases its starts gave a neutral form over 0.1 eV (4% of a typical gap) below the other first starts' in 1.0%, and such a form of another defect in 2.4%. That test covered only neutral states. r²SCAN+rVV10 relaxed the lowest few at each charge in the main cell of 108 sites at Γ, and HSE06, which has no dispersion here, relaxed the lowest few of those, and each charge's shape at the next. r²SCAN+rVV10 also tried HSE06's lowest. rev-vdW-DF2 relaxed only r²SCAN+rVV10's lowest, or failing that HSE06's. Each of these three functionals has its own lattice, which is held. Forces were brought under 0.025 eV/Å. The charges from −2 to +2 were tried. The screened hybrid is a single point on HSE06's structure. It is r²SCAN with a share of exact exchange that follows the sheet's calculated screening, from 7% at short range to 100% at long range. Spin–orbit coupling is only in the values that name it, which are single points with any moment along the normal. Each listed charge's lowest state in the main cell was tested by our DFT code's search for lower electronic states. A charged cell is corrected to a lone defect by our own form of the dielectric-slab correction (after Komsa and others, Phys. Rev. X 4, 031044), with r²SCAN+rVV10's static polarisabilities and the far atoms' potentials. The large cell has 243 sites.", "lab_check_and_known_error": "This kind missed its lab check for levels, sites and ionisation energies, and passed it for the type of doping. The levels were measured by tunnelling in Mo and W dichalcogenides on substrates, while these sheets are free, and are themselves uncertain by 0.1 to 0.35 eV. With spin–orbit shifts added, HSE06's one-electron levels missed 21 measured depths by 0.30 eV on average (14% of the gap, against a mark of 10%), mostly by being shallower, and ordered 87% of clearly different pairs rightly. Its charge transition levels missed 12 by 0.29 eV (15%), the screened hybrid's by 0.27 (14%), and both ordered only 55% rightly. HSE06 had the measured type of doping in 24 of 26 cases, and the site, shape or spin in 10 of 14, some of them measured on thicker crystals, and two hosts' ionisation energies missed by 3% on average. Before doubtful measurements were set aside those were 25 of 29, 10 of 15 and, for three hosts, 6%. No formation energy was checked against a measurement. In r²SCAN+rVV10, and mostly in Mo and W dichalcogenides, a cell about twice as large moved formation energies and levels by 0.02 eV on average (under 1% of the mean energy or gap), though a shallow carrier's can move by 0.2. In that functional VASP repeated 49 formation energies to 0.02 eV on average (0.7% of their mean size), and 99 levels to under 0.01 eV (0.3% of the gap). In 59 cases from across this kind, a search with three times the starts found an HSE06 state that was over 0.1 eV lower (4% of a typical gap) at 10 of 195 charges, by up to 0.85 eV, though at none in a Mo or W dichalcogenide.", "definitions": "A defect counts as named while its guests stay near their sites and no other atom leaves its own by most of a bond. Other defects of the same atoms, such as swaps, weren't searched in full. Charge transition levels are thermodynamic, between the lowest shapes and spins found at each charge, and include the weakly screened energy of charging a sheet in vacuum. Of the band gaps, only the screened hybrid's and G₀W₀'s have that energy too, so a level just beyond another method's edge (a negative depth) can be inside a free sheet's gap. The screened hybrid's depths can be a few tenths of an eV too large, as its gap is mostly wider than G₀W₀'s and lacks spin–orbit coupling. A substrate or a dielectric would narrow the gap, and make donors and acceptors shallower. A carrier spreads over the cell if its mean weight on the outer half of the atoms is over 60% of that on all. A charge that is only such a carrier isn't counted, and a method that doesn't hold a charge has no value for its levels. A defect that is positive at mid-gap acts as a donor, and one that is negative as an acceptor, while a neutral one may still be a deep trap. There two charges are given where a level lies within 0.1 eV, and a neutral defect's spread carrier counts as given up. The screening length is 2π times the in-plane polarisability. One-electron levels are Kohn–Sham eigenvalues above that method's valence band, aligned by the far atoms with no charge correction. They're among the ten bands on either side of the last filled one, less those that spread over the cell. Without spin or spin–orbit coupling each holds two electrons. HSE06's solid reservoirs have r²SCAN+rVV10's cells, which are scaled to its own minimum unless they hold layers, chains or molecules. In a limit that is rich in one of the host's elements, the monolayer sets the other's, and no further compound is considered. A method in which the monolayer is unstable against its elements has no such limits. Heights count from the bent sheet, and nearest atoms are in Å from the defect's middle, with z along the normal. Moments are Hirshfeld's. A small v is a vacancy.", "notes": ["Sb_Se(+1) has another spin within 0.05 eV in HSE06, so its spin is undecided.", "At the charge +2, HSE06 didn't hold a further hole at the defect.", "At the charge -2, r²SCAN+rVV10 didn't hold a further electron at the defect."], "host_values": {"vacuum": "Energies count from the mean of the two faces' vacuum levels. In HSE06 that of the S face, at positive z, lies 0.74 eV above the Se face's.", "lattice_constants_Å": {"HSE06": [3.222], "r²SCAN+rVV10": [3.234], "rev-vdW-DF2": [3.238]}, "bonds_in_HSE06_Å": {"W–S": [2.41], "W–Se": [2.52]}, "band_gap_eV": {"HSE06": 2.24, "screened hybrid": 2.76, "r²SCAN+rVV10": 1.85, "rev-vdW-DF2": 1.74, "r²SCAN+rVV10 with spin–orbit coupling": 1.58, "G₀W₀ from r²SCAN, on HSE06's structure": 2.54}, "valence_band_from_the_vacuum_eV": {"HSE06": -5.82, "screened hybrid": -6.12, "r²SCAN+rVV10": -5.67, "rev-vdW-DF2": -5.64, "r²SCAN+rVV10 with spin–orbit coupling": -5.43}, "static_screening_length_in_r²SCAN+rVV10_Å": 41.2, "formation_energy_eV_per_formula_unit": {"HSE06": -2.31, "r²SCAN+rVV10": -2.05, "rev-vdW-DF2": -1.95}}, "formation_energy_when_neutral_eV": {"from solid Sb (R-3m) and solid Se (P3_121)": {"HSE06": 2.46, "r²SCAN+rVV10": 2.42, "rev-vdW-DF2": 2.24, "r²SCAN+rVV10 in the large cell": 2.42}}, "charge_with_the_Fermi_level_at_mid_gap": {"HSE06": "-1", "screened hybrid": "-1", "r²SCAN+rVV10": "-1", "rev-vdW-DF2": "-1"}, "charges_stable_within_the_gap": {"HSE06": [0, -1], "screened hybrid": [1, 0, -1]}, "charge_transition_levels": [{"transition": "(+1/0)", "from_the_vacuum_eV": {"HSE06": -5.95, "screened hybrid": -5.94, "r²SCAN+rVV10": -5.89, "rev-vdW-DF2": -5.89, "r²SCAN+rVV10 in the large cell": -5.9}, "above_the_valence_band_eV": {"HSE06": -0.13, "screened hybrid": 0.17, "r²SCAN+rVV10": -0.23, "rev-vdW-DF2": -0.25, "r²SCAN+rVV10 in the large cell": -0.24}, "below_the_conduction_band_eV": {"HSE06": 2.37, "screened hybrid": 2.59, "r²SCAN+rVV10": 2.08, "rev-vdW-DF2": 1.99, "r²SCAN+rVV10 in the large cell": 2.09}}, {"transition": "(0/-1)", "from_the_vacuum_eV": {"HSE06": -5.04, "screened hybrid": -5.04, "r²SCAN+rVV10": -5.03, "rev-vdW-DF2": -5.04, "r²SCAN+rVV10 with spin–orbit coupling": -4.96, "r²SCAN+rVV10 in the large cell": -5.04}, "above_the_valence_band_eV": {"HSE06": 0.77, "screened hybrid": 1.08, "r²SCAN+rVV10": 0.64, "rev-vdW-DF2": 0.6, "r²SCAN+rVV10 with spin–orbit coupling": 0.47, "r²SCAN+rVV10 in the large cell": 0.62}, "below_the_conduction_band_eV": {"HSE06": 1.47, "screened hybrid": 1.69, "r²SCAN+rVV10": 1.21, "rev-vdW-DF2": 1.14, "r²SCAN+rVV10 with spin–orbit coupling": 1.11, "r²SCAN+rVV10 in the large cell": 1.23}}], "agreement_of_the_methods": "HSE06, r²SCAN+rVV10 and rev-vdW-DF2 agree on the sign of the formation energy from the elements, and span 0.22 eV, or 9% of the largest. HSE06, screened hybrid, r²SCAN+rVV10 and rev-vdW-DF2 agree on its charge at mid-gap. From the vacuum, the 4 functionals' (+1/0) levels span 0.06 eV, or 3% of HSE06's gap. From the vacuum, the 4 functionals' (0/-1) levels span 0.01 eV, or 0% of HSE06's gap.", "states": [{"charge": 1, "method": "HSE06", "net_spin_μB": 2, "structure": "One Sb lies 0.43 Å outwards from a site of Se, with 3 W at 2.81 Å.", "largest_moments_μB": ["Sb 0.37", "W 0.23", "W 0.23", "W 0.23", "W 0.06", "W 0.06", "W 0.06"], "Bader_charges_e": ["Sb +0.20"], "one_electron_levels_in_the_gap_eV": {"HSE06": ["0.44 (×2): down, empty, 53% on W, 18% on Sb, 15% on S, 14% on Se"]}, "charge_correction_eV": 0.75, "nearest_atoms": ["Sb 0.00 0.00 -2.02", "W 0.00 -1.81 0.12", "W 1.57 0.91 0.12", "W -1.57 0.91 0.12", "Se -1.60 2.78 -1.60", "Se 1.61 -2.78 -1.60", "Se 3.21 0.00 -1.60", "Se 1.60 2.78 -1.60", "Se -3.21 0.00 -1.60", "Se -1.61 -2.78 -1.60", "S 0.00 0.00 1.67"], "next_states_found": [{"higher_by_eV": {"HSE06": 0.05}, "net_spin_μB": 0, "structure": "One Sb lies 0.42 Å outwards from a site of Se, with 3 W at 2.78 and 2.80 (×2) Å."}]}, {"charge": 0, "method": "HSE06", "net_spin_μB": 1, "structure": "One Sb lies 0.38 Å outwards from a site of Se, with 3 W at 2.76 and 2.79 (×2) Å.", "largest_moments_μB": ["W 0.21", "W 0.21", "Sb 0.20"], "Bader_charges_e": ["Sb +0.09"], "one_electron_levels_in_the_gap_eV": {"HSE06": ["0.65: down, empty, 51% on W, 20% on Sb, 15% on S, 14% on Se"], "r²SCAN+rVV10 with spin–orbit coupling": ["0.18: empty"]}, "nearest_atoms": ["Sb 0.00 0.00 -1.99", "W 1.56 0.98 0.10", "W -1.56 0.98 0.10", "W 0.00 -1.84 0.07", "Se 3.18 0.03 -1.60", "Se -3.19 0.03 -1.60", "S 0.00 0.01 1.61", "Se -1.60 2.83 -1.61", "Se 1.60 2.83 -1.61", "Se 1.61 -2.79 -1.62", "Se -1.61 -2.79 -1.62"]}, {"charge": -1, "method": "HSE06", "net_spin_μB": 0, "structure": "One Sb lies 0.31 Å outwards from a site of Se, with 3 W at 2.74 Å.", "Bader_charges_e": ["Sb -0.03"], "one_electron_levels_in_the_gap_eV": {"HSE06": ["0.20 (×2): filled, 60% on W, 14% on S, 13% on Se, 12% on Sb"], "r²SCAN+rVV10 with spin–orbit coupling": ["0.16 (×2): filled"]}, "charge_correction_eV": 0.78, "nearest_atoms": ["Sb 0.00 0.00 -1.94", "W 0.00 -1.87 0.06", "W -1.62 0.94 0.06", "W 1.62 0.94 0.06", "S 0.00 0.00 1.55", "Se -1.62 2.80 -1.63", "Se 1.62 -2.80 -1.63", "Se 3.23 0.00 -1.63", "Se 1.62 2.80 -1.63", "Se -3.23 0.00 -1.63", "Se -1.61 -2.80 -1.63"]}], "run_times": ["r²SCAN+rVV10 single point in our DFT code (48 atoms): 16 s on 4 vCPUs (AMD EPYC).", "r²SCAN+rVV10 rough relaxations of the search, up to eight in turn, in our DFT code, 15 runs (48 atoms): 24 to 2,387 s each on 4 vCPUs (AMD EPYC 9755).", "relaxations with a learned potential, and not DFT (48 atoms): 4 s on one shared H100.", "r²SCAN+rVV10 single point in our DFT code, 5 runs (108 atoms): 33 to 136 s each on 16 vCPUs (AMD EPYC, AMD EPYC 9755).", "r²SCAN+rVV10 relaxation in our DFT code, 6 runs (108 atoms): 81 to 551 s each on 16 vCPUs (AMD EPYC 9755, Intel Xeon Platinum 8259CL).", "HSE06 single point in our DFT code (108 atoms): 14 s on one H200.", "HSE06 relaxation in our DFT code, 6 runs (108 atoms): 13 to 22 s each on one H100.", "HSE06 search for a lower electronic state in our DFT code, 4 runs (108 atoms): 37 to 77 s each on one H100.", "r²SCAN+rVV10 search for a lower electronic state in our DFT code, 4 runs (108 atoms): 391 to 875 s each on 16 vCPUs (AMD EPYC 9755).", "screened hybrid single point in our DFT code (108 atoms): 34 s on one H200.", "screened hybrid single point with a search for a lower electronic state in our DFT code, 3 runs (108 atoms): 36 to 95 s each on one H100.", "rev-vdW-DF2 single point in our DFT code (108 atoms): 26 s on 16 vCPUs (AMD EPYC).", "rev-vdW-DF2 relaxation with a search for a lower electronic state in our DFT code, 3 runs (108 atoms): 99 to 277 s each on 16 vCPUs (AMD EPYC 9755).", "r²SCAN+rVV10 spin–orbit single point in our DFT code (108 atoms): 15 s on one H200.", "r²SCAN+rVV10 spin–orbit single point with a search for a lower electronic state in our DFT code, 3 runs (108 atoms): 17 to 43 s each on one H100.", "r²SCAN+rVV10 single point in our DFT code (243 atoms): 15 s on one H200.", "r²SCAN+rVV10 relaxation in our DFT code, 3 runs (243 atoms): 16 to 24 s each on one H100."]}